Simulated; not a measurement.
{"formula": "SrSc2S4", "space_group": "Pnma", "property": "electronic permittivity and Born charges", "method": {"name": "HSE06 perturbation theory, with the ions held, on the structure from r²SCAN", "program": "dft", "known_error": "In our tests of HSE06 on 19 crystals without moments, the electronic permittivity was typically 2% from the measured one, and at worst 35% too low."}, "notes": ["Those differ slightly, which adds to the error of any difference between the runs, and can by itself fail a check.", "The indices and the reflectance, at normal incidence, hold well below the gap and above the vibrations, and the polarisability is by Clausius and Mossotti's relation. A single permittivity is a mean over directions, and the single index and the reflectance follow from the mean electronic permittivity. The principal indices are listed lowest first, and the birefringence is their spread.", "Tensors have x along a and y in the plane of a and b, and a Born tensor is that of the atom at its site's listed position, with a row for each direction of the field. An element's sites are numbered in the structure's order.", "The structure's stability wasn't tested in HSE06.", "The remaining notes are on the crystal's structure and ground state.", "The gap in r²SCAN is typically 20 to 30% too narrow, by our tests."], "caution": "Some of these results are doubtful; see the notes after them.", "values": {"electronic_permittivity": 5.99, "refractive_index": 2.45, "principal_refractive_indices": [2.39, 2.462, 2.488], "birefringence": 0.098, "reflectance_below_the_gap": 0.176, "electronic_polarisability_Å3_per_formula_unit": 22.7, "electronic_permittivity_tensor": [[5.71, 0, 0], [0, 6.19, 0], [0, 0, 6.06]], "born_charges_e": [{"site": "Sr", "mean": 2.63, "tensor": [[2.88, 0, -0.02], [0, 2.3, 0], [0.14, 0, 2.7]]}, {"site": "Sc1", "mean": 3.8, "tensor": [[3.09, 0, -0.21], [0, 4.15, 0], [-0.04, 0, 4.15]]}, {"site": "Sc2", "mean": 3.73, "tensor": [[3.37, 0, -0.48], [0, 4.33, 0], [-0.33, 0, 3.49]]}, {"site": "S1", "mean": -2.47, "tensor": [[-2.19, 0, -0.07], [0, -2.73, 0], [0.01, 0, -2.49]]}, {"site": "S2", "mean": -2.59, "tensor": [[-3.11, 0, -0.11], [0, -2.75, 0], [-0.11, 0, -1.93]]}, {"site": "S3", "mean": -2.48, "tensor": [[-2.1, 0, 0.07], [0, -2.76, 0], [-0.03, 0, -2.57]]}, {"site": "S4", "mean": -2.61, "tensor": [[-1.94, 0, 0.53], [0, -2.54, 0], [0.62, 0, -3.35]]}]}, "structure": {"cell": {"a": 11.692, "b": 3.793, "c": 13.707}, "sites": [["Sr", "4c", 0.2392, 0.25, 0.1661], ["Sc", "4c", 0.0598, 0.25, 0.3903], ["Sc", "4c", 0.0811, 0.25, 0.9014], ["S", "4c", 0.0863, 0.25, 0.5747], ["S", "4c", 0.2964, 0.25, 0.8398], ["S", "4c", 0.3777, 0.25, 0.5269], ["S", "4c", 0.4721, 0.25, 0.2844]], "relaxed_in": "r²SCAN", "starting_structure": "a measured one from the Crystallography Open Database"}, "ground_state": {"method": "r²SCAN", "program": "dft", "energy_above_hull_meV_per_atom": 0, "magnetic_order": "none"}, "notes_on_the_results": {"notes": ["The field's k-mesh was a little too coarse. So HSE06's response is corrected by two thirds of the change that r²SCAN shows from that mesh to a converged one, since HSE06's electronic permittivity changed by about that share in our tests. Uncorrected, the mean electronic permittivity is 5.85."]}, "run_times": {"this_property": ["HSE06 single point (28 atoms, 8 k-points): 30 s on 16 vCPUs (AMD EPYC).", "HSE06 DFPT permittivity and Born charges with their ground state (28 atoms, 8 k-points): 21 min on 32 vCPUs (AMD EPYC).", "r²SCAN DFPT permittivity and Born charges with their ground state (28 atoms, 8 k-points): 84 s on 16 vCPUs (AMD EPYC).", "r²SCAN DFPT permittivity and Born charges with their ground state (28 atoms, 24 k-points, further k-points of its own for the field's response): 60 s on 16 vCPUs (AMD EPYC).", "Together these used 12 vCPU-hours."]}}